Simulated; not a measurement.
{"formula": "CaV2O4", "space_group": "C222_1", "property": "surface energy and band edges", "of": {"face": "(1 3 0)", "termination": "CaO, with 2 O at 0.29 Å beneath it as cut"}, "method": {"name": "r²SCAN+U (U = 1 eV on V) on a slab, with HSE06 for the band edges that are marked so", "program": "dft", "known_error": "Magnets with a gap are untested, and on ten faces of other crystals ionisation energies were on average 0.8 eV too low in r²SCAN and 0.4 eV off in HSE06, and up to 1.7 and 1.1 too low. No slab in those tests had a U."}, "notes": ["The slab was started in the crystal's magnetic order, and no other was tried at the face.", "The band edges are the crystal's own, and leave out the face's states in the gap.", "The moments are sizes, for each element's outermost atoms, however deep those lie. Each is within a sphere whose radius is about 0.4 of its atom's shortest bond, so a change in that bond at the face changes the value by that alone.", "The cut breaks 12.0 V–O (2.03 to 2.17 Å) and 9.0 Ca–O (2.31 to 2.40 Å) bonds per nm², for the two new faces together.", "The slab is bare and stoichiometric. A learned potential (PET-OMat) chose its cut and starting positions, from which r²SCAN+U relaxed it, with its middle held. A reconstruction may have been missed.", "The remaining notes are on the crystal's structure and ground state.", "In our tests on oxides, the gap in r²SCAN with a U missed measured ones by 0.5 eV on average, and was about as often too wide as too narrow.", "r²SCAN+U can choose the wrong magnetic order, or give one to a crystal that really has none.", "With a U, an order of the d orbitals can distort a crystal far more than it really does."], "caution": "Some of these results are doubtful; see the notes after them.", "structure": {"cell": {"a": 3.031, "b": 9.789, "c": 9.98}, "sites": [["Ca", "4b", 0, 0.1142, 0.25], ["V", "8c", 0.0014, 0.3678, 0.0687], ["O", "4a", 0.9737, 0, 0], ["O", "4b", 0, 0.4363, 0.25], ["O", "8c", 0.0108, 0.2686, 0.8929]], "relaxed_in": "r²SCAN+U (U = 1 eV on V)", "starting_structure": "a calculated one from the Open Quantum Materials Database", "slab": {"atoms": 140, "thickness_A": 22.2, "surface_cell": {"a": 6.68, "b": 9.98, "gamma": 90.0}}}, "values": {"surface_energy_J_per_m2": 1.11, "ionisation_energy_eV": 3.29, "electron_affinity_eV": 1.9, "ionisation_energy_hse06_eV": 4.09, "electron_affinity_hse06_eV": 1.19, "gap_at_face_eV": 1.06, "filled_surface_states_above_valence_top_eV": 0.22, "empty_surface_states_below_conduction_bottom_eV": 0.12, "tensile_surface_stress_averaged_over_directions_N_per_m": 2.0, "outer_atoms_move_out_from_slab_middle_A": {"O": 0.15, "Ca": -0.04}, "moment_within_spheres_of_topmost_atoms_μB": {"V": 1.46}, "their_moment_within_spheres_in_the_crystal_μB": {"V": 1.46}}, "ground_state": {"method": "r²SCAN+U", "program": "dft", "energy_above_hull_meV_per_atom": 9, "magnetic_order": "antiferromagnetic"}, "notes_on_the_results": {"notes": ["In HSE06 the crystal and the slab may have their open shells in different states, so its band edges are less sure.", "In the slab's middle, the orbitals that have a U started from the crystal's own filling. Near its faces they went on from a thinner slab's, which had started from that too. The free atoms were slightly shaken. Some or all of the outer V ions ended in another filling than the crystal's. The outer ions' other fillings weren't searched, and one may lie lower.", "The remaining notes are on the crystal's structure and ground state.", "The crystal's relaxation began in space group Cmcm with 14 atoms in the primitive cell, and didn't keep that symmetry.", "The crystal lies 9 meV per atom above another structure of this formula, one from the Materials Project in space group P2_1/c."]}, "run_times": {"this_property": ["The learned potential PET-OMat, first guess at the structure, which DFT may not use (28 atoms): 8 s on 4 vCPUs (Intel Xeon).", "The learned potential PET-OMat, screening and relaxations of candidate slabs, 4 runs: from 56 s (at most 96 atoms, 1 face) to 4.7 min (at most 200 atoms, 6 faces) on 16 vCPUs, summing to 11 min.", "r²SCAN+U relaxation in a fixed cell, 13 runs (spin-polarised): from 35 s (28 atoms, 60 k-points, 6 steps) to 7.0 min (84 atoms, 6 k-points, cell with vacuum, 11 steps) on 16 vCPUs, summing to 41 min.", "r²SCAN+U single point, 19 runs (spin-polarised): from 13 s (28 atoms, 54 k-points) to 4.8 min (84 atoms, 16 k-points, cell with vacuum) on 16 vCPUs, summing to 37 min.", "r²SCAN+U single point with band energies, 4 runs (spin-polarised, cell with vacuum): from 5.1 min (84 atoms, 16 k-points, bands at 29 k-points) to 7.7 min (140 atoms, 9 k-points, bands at 17 k-points) on 16 vCPUs (AMD EPYC), summing to 24 min.", "r²SCAN+U single point with band energies (28 atoms, 24 k-points, bands at 1 k-point, spin-polarised): 34 s on 4 vCPUs (Intel Xeon).", "HSE06 single point with band energies (28 atoms, 24 k-points, bands at 2 k-points, spin-polarised): 2.0 min on 16 vCPUs (Intel Xeon).", "HSE06 single point, with its SCF unconverged (84 atoms, 4 k-points, spin-polarised, cell with vacuum): 9.6 min on 32 vCPUs (AMD EPYC).", "HSE06 single point, with its SCF unconverged (56 atoms, 12 k-points, spin-polarised, cell with vacuum): 15 min on 16 vCPUs (AMD EPYC).", "HSE06 single point (84 atoms, 4 k-points, spin-polarised, cell with vacuum): 2.9 h on 32 vCPUs (AMD EPYC).", "HSE06 single point (56 atoms, 6 k-points, spin-polarised, cell with vacuum): 1.7 h on 16 vCPUs (AMD EPYC).", "HSE06 single point, unfinished, 2 runs (56 atoms, spin-polarised, cell with vacuum): 13 h (12 k-points) and 20 h (8 k-points) on 16 vCPUs (AMD EPYC).", "Together these used 678 vCPU-hours.", "These runs were for 4 cuts of its faces together."]}}